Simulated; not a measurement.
{"formula": "MnCo2Sn3", "space_group": "Cmmm", "property": "altermagnetism and spin splitting", "method": {"name": "r²SCAN", "program": "dft", "known_error": "Its classing of a given order agreed with a second analysis for all 137 antiferromagnets in our tests, so it is as sure as the calculated order and structure."}, "notes": ["The values leave out spin–orbit coupling.", "The remaining notes are on the crystal's structure and ground state.", "r²SCAN puts the magnetic metals Cr, Fe and Co too low in energy beside many of their compounds, so one that has been made can seem unstable, most of all where that element is among its competing phases. r²SCAN puts grey tin, the reference for Sn, about 0.1 eV per atom too far below white tin, the metal (against the real difference in Mehl et al., arXiv:2010.07168). So a metal's formation energy can be about 0.1 eV too high for each Sn atom, as our fit to measured intermetallics also finds, with a wide scatter. That changes its energy above the hull only where elemental Sn is a competing phase.", "A non-collinear magnetic order, of which none was calculated, may be lower.", "r²SCAN can give a metal moments that are too large, or that the real one lacks, and can choose the wrong order."], "caution": "The crystal's structure or ground state is in some doubt; see the notes after the results.", "values": {"is_altermagnet": false, "largest_spin_moment_within_a_sphere_μB": 3.32}, "structure": {"cell": {"a": 5.464, "b": 8.919, "c": 4.401}, "sites": [["Mn", "2a", 0, 0, 0], ["Co", "4e", 0.25, 0.25, 0], ["Sn", "2b", 0.5, 0, 0], ["Sn", "4j", 0, 0.1754, 0.5]], "relaxed_in": "r²SCAN", "starting_structure": "a calculated one from the Open Quantum Materials Database"}, "ground_state": {"method": "r²SCAN", "program": "dft", "energy_above_hull_meV_per_atom": 83, "magnetic_order": "antiferromagnetic"}, "notes_on_the_results": {"notes": ["In the calculated order, spins are opposed in 1/4 of the Co–Mn pairs at 2.62 Å and in half of the Co–Co pairs at 2.73 Å. The real crystal's pattern can be another.", "It isn't an altermagnet, since a translation takes one spin's atoms to the other's, which makes the two spins' bands the same at every k-point. None of the orders that were searched is one.", "The remaining notes are on the crystal's structure and ground state.", "In its magnetic order, a distortion strains the crystal by up to 0.2% and shifts atoms by up to 0.06 Å, which is averaged out in the structure that is given."]}}